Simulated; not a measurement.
{"formula": "RbTmP4O12", "space_group": "P2_1/c", "property": "point defect", "of": {"defect": "Ba on Rb's site"}, "method": {"name": "r²SCAN supercell at one k-point, searched from several starting structures in PBEsol, relaxed in VASP, given its energies by single points in our DFT code, corrected for its size, and set against HSE06's band edges", "program": "VASP 6.6.1 for the supercells' structures, with our DFT code for their energies, our DFT code for the band edges and the permittivity, and pydefect 0.10.1 for the correction", "known_error": "Twenty donors' levels were 0.15 eV from measured ones on average, but the seven deeper than 0.1 eV were 0.4 off and the worst 1.4; formation energies were 0.5 eV off for Schottky and Frenkel pairs, nearly all in halides, and a like calculation of neutral oxygen vacancies was 0.8 eV off. All those tests but the oxygen vacancies' had VASP's energies for the supercells, and not our DFT code's. The cells weren't relaxed again in our DFT code, which would usually change the energies only slightly."}, "notes": ["Charges from +1 to −1 were calculated, in a supercell of 72 atoms whose images lie 8.8 Å apart. There, at one mean-value k-point, away from Γ, VASP relaxed twelve defect structures with PBEsol, and then, with r²SCAN, the best at each charge that the defect held. A relaxation stops, often at its first step in the second functional, once it is predicted to gain under 4 meV more in the first or 8 meV in the second, and that gain is counted. One that runs out of steps may have up to 50 meV left. The size correction (after Kumagai and Oba) uses a static permittivity of 6.1 to 7.3 by axis.", "Aligned by the mean electrostatic potential, HSE06's valence-band top lies 0.85 eV below r²SCAN's, and its conduction-band bottom 0.32 eV above r²SCAN's, whose gap is 6.42 eV with the supercell's settings. The 4f electrons of Tm are held in the core, so any band edge, level or trapping that they would bring is left out. Unless it is said below, a deep level stays put while those edges move, so its depth changes by that edge's shift.", "This Ba has its usual valence at a charge of +1, so at −1 the last electrons may be trapped on the host's atoms beside it. Only the nearest neighbours are listed, so longer bonds may be left out. HSE06 often makes so wide a gap too narrow, by a few tenths of an eV or, in the widest, by over 2 eV, so levels may lie further from one edge or both than is given, and one just inside the true gap may be missed. The edges' error also passes into the formation energies of charged states, and of those with a shallow or localised carrier.", "The remaining notes are on the crystal's structure and ground state.", "Tm is calculated as trivalent, with its 4f electrons held in the core, so their moment and levels are left out. Its PAW file is pslibrary's, regenerated with an added f projector that was set by agreement with VASP.", "Tm's empty 4f level may really lie below the conduction band, and narrow the gap.", "The gap in r²SCAN is usually too narrow, unless a real 4f level lies inside it."], "structure": {"cell": {"a": 10.199, "b": 8.793, "c": 12.685, "beta": 124.13}, "sites": [["Rb", "4e", 0.2331, 0.0629, 0.0428], ["Tm", "4e", 0.3158, 0.7278, 0.8176], ["P", "4e", 0.0248, 0.0241, 0.2802], ["P", "4e", 0.1985, 0.6128, 0.0247], ["P", "4e", 0.3272, 0.1708, 0.3685], ["P", "4e", 0.3906, 0.0919, 0.7424], ["O", "4e", 0.0364, 0.5508, 0.9011], ["O", "4e", 0.0737, 0.5868, 0.7191], ["O", "4e", 0.1349, 0.5933, 0.3016], ["O", "4e", 0.1555, 0.1571, 0.3455], ["O", "4e", 0.1634, 0.7146, 0.0997], ["O", "4e", 0.269, 0.0469, 0.5967], ["O", "4e", 0.2807, 0.2102, 0.756], ["O", "4e", 0.2973, 0.6727, 0.9818], ["O", "4e", 0.3719, 0.0256, 0.3367], ["O", "4e", 0.4249, 0.5427, 0.325], ["O", "4e", 0.4317, 0.2437, 0.4949], ["O", "4e", 0.4745, 0.6773, 0.7429]], "relaxed_in": "r²SCAN", "starting_structure": "a calculated one from the Materials Project"}, "values": {"host_band_gap_eV": 7.58, "stable_charges": [1, -1], "transition_levels": [{"charges": "+1/-1", "above_valence_band_eV": 5.68, "below_conduction_band_eV": 1.9}], "formation_energy_with_fermi_level_at_valence_band_top_eV": {"+1": -3.14, "0": 3.29, "-1": 8.22}, "formation_energy_with_fermi_level_in_mid_gap_eV": 0.65, "growth_for_these_energies": {"favours_the_defect": "most", "chemical_potentials_from_elements_at_0_K_eV": {"Ba": -5.93, "Rb": -3.22}, "in_equilibrium_with": ["elemental P", "solid TmP₃O₉ (structure by analogy)", "solid BaP₂O₆ from the Materials Project", "solid TmPO₄ from the Materials Project"]}}, "ground_state": {"method": "r²SCAN", "program": "our DFT code", "energy_above_hull_meV_per_atom": 0, "magnetic_order_without_4f_moments": "none"}, "notes_on_the_results": {"notes": ["The formation energies and levels are from single points in our DFT code with r²SCAN, at the same k-point, on the structures that VASP relaxed: the perfect cell's and the defect's at charges of +1, 0 and −1. The elements' energies are our DFT code's too, as the chemical potentials are. The structures, the spins and the orbitals that decide which states count are VASP's. So are r²SCAN's own gap and band edges above. Our DFT code holds the 4f electrons of Tm in the core too, with an f projector that was set by agreement with VASP.", "The level (+1/−1) takes more than one electron at once (negative U), and there the charge 0 lies 0.75 eV higher.", "At a charge of +1, it has 11 O at 2.72 to 3.53 Å and 2 P at 3.34 to 3.48 Å, where Rb had 11 O at 2.91 to 3.52 Å and 2 P at 3.50 Å (of which 1 O is now 3.77 Å away), and lies 0.3 Å off the site. At a charge of −1, it has 7 O at 2.61 to 3.15 Å and 1 P at 3.66 Å, where Rb had 11 O at 2.91 to 3.52 Å and 2 P at 3.50 Å (of which 1 P is now 3.81 Å away and 4 O are now 3.42 to 3.96 Å away), and lies 0.6 Å off the site, and 2 O atoms have moved 0.9 to 1.0 Å off their sites.", "O₂ is taken as no richer than at 1000 K and 1 bar, and all else is at 0 K. With the Fermi level less than 3.14 eV above the valence-band top its energy is below zero, so it would form until it had pushed the Fermi level back."]}, "run_times": {"this_property": ["Our DFT code, r²SCAN single point (72 atoms, 18 k-points): 15 s on 16 vCPUs (AMD EPYC).", "Our DFT code, HSE06 single point with band energies (72 atoms, 8 k-points, bands at 1 k-point): 6.5 min on 32 vCPUs (Intel Xeon).", "Our DFT code, r²SCAN single point with band energies (72 atoms, 24 k-points, bands at 4 k-points): 28 s on 16 vCPUs (Intel Xeon).", "Our DFT code, r²SCAN DFPT Γ-point phonons, permittivity and Born charges with their ground state (72 atoms, 18 k-points): 2.2 h on 16 vCPUs (AMD EPYC).", "pydefect, finite-size charge corrections, 11 runs: 2 to 4 s each on 4 vCPUs (Intel Xeon), summing to 38 s.", "Our DFT code, r²SCAN single point, 4 runs (72 atoms, 1 k-point): from 12 s (charged cell) to 15 s on 16 vCPUs (Intel Xeon), summing to 54 s.", "Its runs, timed or not, include those on the perfect crystal, and any on an element, but not those behind its hull of competing phases."]}}